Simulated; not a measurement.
{"formula": "KBa2P5", "space_group": "Cmc2_1", "property": "spin–orbit splittings at the band edges", "method": {"name": "r²SCAN with spin–orbit coupling", "program": "dft", "known_error": "In our tests on 11 semiconductors with no atom heavier than tellurium, r²SCAN's split-off energies were typically 5% under the measured ones (in Carrier and Wei, arXiv:cond-mat/0403409), while its gaps are usually too narrow, and its spin splittings have had only one test against measurement (Sakano et al., arXiv:1205.3005)."}, "notes": ["The bands, and so the gap, were made self-consistent with spin–orbit coupling, with no atom moved.", "Coordinates of k are in the reciprocal axes of the conventional cell."], "caution": "The crystal's structure or ground state is in some doubt; see the notes after the results.", "values": {"r²SCAN_gap_without_the_coupling_eV": 0.72, "r²SCAN_gap_with_the_coupling_eV": 0.72, "valence_top_at": "Γ", "conduction_bottom_at": "near k = (0.64, 0, 0)", "valence_spin_splitting_meV": 0, "valence_spin_splitting_coefficient_α_eV_Å": "under 0.05", "conduction_spin_splitting_meV": 4}, "structure": {"cell": {"a": 7.384, "b": 10.249, "c": 11.395}, "sites": [["K", "4a", 0, 0.2434, 0], ["Ba", "4a", 0, 0.1409, 0.3757], ["Ba", "4a", 0, 0.4077, 0.6677], ["P", "4a", 0, 0.0667, 0.6593], ["P", "8b", 0.1548, 0.4395, 0.3992], ["P", "8b", 0.2448, 0.1576, 0.7356]], "relaxed_in": "r²SCAN+rVV10", "starting_structure": "a guess, made by putting other elements into another crystal's structure, and relaxing or resizing it with learned potentials"}, "ground_state": {"method": "r²SCAN+rVV10", "program": "dft", "energy_above_hull_meV_per_atom": 7, "magnetic_order": "none"}, "notes_on_the_results": {"notes": ["Without the coupling, neither edge is a threefold level that lies clear of the other bands, so no split-off energy is given.", "Spins at the valence edge: the band's two branches lie within 1 meV of each other. Near Γ they have no splitting that is linear in k, or one with a coefficient under 0.05 eV Å. The fit gives about 0.038, which is too small to be resolved here.", "Spins at the conduction edge: the band's two branches lie 4.0 meV apart. The edge is a valley away from the k-points at which time reversal makes them meet, so it has no linear coefficient. Of such points the band comes nearest to the edge at the zone-boundary point k = (0.5, 0.5, 0), 228 meV higher, near which its branches part by 2αk, with α of 0.10 eV Å along [0 0 1], 0.08 roughly along [3 1 0], and under 0.05 at right angles to both.", "The remaining notes are on the crystal's structure and ground state.", "At its size, the gap in r²SCAN+rVV10 is typically 20 to 40% too narrow, by our tests, and can be under half the real one."]}, "run_times": {"this_property": ["r²SCAN single point, 2 runs (16 atoms): 6 s (18 k-points) and 16 s (108 k-points) on 4 vCPUs (AMD EPYC).", "r²SCAN single point with band energies (16 atoms, 48 k-points, bands at 71 k-points): 17 s on 16 vCPUs (Intel Xeon).", "r²SCAN single point with band energies (16 atoms, 48 k-points, bands at 12 k-points): 17 s on 4 vCPUs (Intel Xeon).", "r²SCAN+SOC single point with band energies (16 atoms, 48 k-points, with a search for the band edges over many further k-points): 1.8 min on 16 vCPUs (Intel Xeon).", "Together these used 36 vCPU-minutes."]}}